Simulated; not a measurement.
{"formula": "Rb2NaAsCl6", "space_group": "I4/m", "property": "orbital make-up of the electronic states", "method": {"name": "r²SCAN+rVV10, with Löwdin's projections of the states", "program": "our DFT code", "known_error": "In our tests on 61 crystals, our DFT code and VASP agreed within 0.05 eV on a centre and 1 point on a share nine times in ten, but another choice of orbitals often changes a share by 10 to 60% of itself, and typically moves a centre by 0.1 eV, or by 0.3 for an early metal's d and 0.7 for a metal's p."}, "notes": ["Our DFT code projects the states on free atoms' orbitals, made orthogonal by Löwdin's method, and our own script averages over energy, so counts and shares are approximate.", "A shell's centre is the mean energy of the middle 80% of its filled states, over all its element's atoms, and its marks are the means around their 10% and 90% points. Its count includes its share of the bonds, so a formally empty shell has one too.", "Energies are from the valence-band top, and states are counted down to −17 eV. A shell may have gaps between its marks, so its centre is a mean and needn't be a level. Weight in a distant band can pull a mark far out, and the centre too.", "The shares of the highest filled and the lowest empty state are means over any states that are degenerate with them. Those within 0.3 eV can differ, since a flatter band nearby can outweigh that state.", "The rest of the states lies in shells that aren't named, such as most elements' outer s, or in no orbital, as between the atoms. Most metals' empty p shells aren't projected on, so their neighbours' counts and shares take in part of that weight.", "These states are calculated without spin–orbit coupling, which would split Rb 4p.", "The remaining notes are on the crystal's structure and ground state.", "The gap of a halide in r²SCAN+rVV10 is typically 25 to 35% too narrow, by our tests."], "structure": {"cell": {"a": 7.196, "c": 10.49}, "sites": [["Rb", "4d", 0, 0.5, 0.25], ["Na", "2a", 0, 0, 0], ["As", "2b", 0, 0, 0.5], ["Cl", "4e", 0, 0, 0.2616], ["Cl", "8h", 0.2142, 0.3059, 0]], "relaxed_in": "r²SCAN+rVV10", "starting_structure": "a calculated one from the Open Quantum Materials Database"}, "values": {"filled_shells": {"Rb 4p": {"electrons_per_atom": 6.0, "centre_eV": -9.21, "lower_mark_eV": -9.3, "upper_mark_eV": -9.1}, "As 4s": {"electrons_per_atom": 2.0, "centre_eV": -8.93, "lower_mark_eV": -15.2, "upper_mark_eV": -0.2}, "As 4p": {"electrons_per_atom": 2.2, "centre_eV": null, "lower_mark_eV": null, "upper_mark_eV": -4.0}, "Cl 3p": {"electrons_per_atom": 5.6, "centre_eV": -1.9, "lower_mark_eV": -3.8, "upper_mark_eV": -0.9}}, "shares_within_0.3_eV_of_the_valence_band_top_percent": {"Cl 3p": 78, "As 4s": 20, "the rest": 2}, "shares_within_0.3_eV_of_the_conduction_band_bottom_percent": {"As 4p": 56, "Cl 3p": 23, "the rest": 21}, "shares_of_the_highest_filled_state_percent": {"Cl 3p": 78, "As 4s": 20, "the rest": 2}, "shares_of_the_lowest_empty_state_percent": {"As 4p": 56, "Cl 3p": 19, "the rest": 26}}, "ground_state": {"method": "r²SCAN+rVV10", "program": "our DFT code", "energy_above_hull_meV_per_atom": 21, "magnetic_order": "none"}, "notes_on_the_results": {"notes": ["Part of As 4p lies far down, among the s bands, which pull its lower mark down to −14.3 eV, and can pull its centre too, which comes out at −5.39 eV, so neither is given as a value.", "The highest energy at which Rb 4p holds most of the states is −9.04 eV, and the next band begins 4.50 eV above that."]}, "run_times": {"this_property": ["Our DFT code, r²SCAN+rVV10 single point with density of states (10 atoms, 5×5×5 k-mesh, 11×11×11 k-mesh for the density of states): 18 s on 16 vCPUs (Intel Xeon)."]}}